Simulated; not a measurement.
{"formula": "AgGaTeSe", "space_group": "Cc", "property": "point defect", "of": {"defect": "Mg on Ga's site"}, "method": {"name": "HSE06 supercell at one k-point, with the atoms held where r²SCAN+rVV10 left them after a search in PBEsol, and corrected for its size", "program": "VASP 6.6.1, with our DFT code for the band gap and the permittivities, and pydefect 0.10.1 for the correction", "known_error": "Only two deep acceptors' levels were checked, which were 0.06 and 0.13 eV deeper than measured."}, "notes": ["Charges from +1 to −1 were calculated, in a supercell of 48 atoms whose images lie 11.2 Å apart. There, at one mean-value k-point, away from Γ, VASP relaxed nine defect structures with PBEsol, and then, with r²SCAN+rVV10, the best at each charge that the defect held. A relaxation stops, often at its first step in the second functional, once it is predicted to gain under 4 meV more in the first or 8 meV in the second, and that gain is counted. One that runs out of steps may have up to 50 meV left. The size correction (after Kumagai and Oba) uses a static permittivity of 11.2 to 11.7 by axis.", "Only the nearest neighbours are listed, so longer bonds may be left out.", "The remaining notes are on the crystal's structure and ground state.", "r²SCAN+rVV10 puts Cu's and Ag's filled d levels too high, so such a compound's gap is typically 0.6 to 1.1 eV too narrow, and can close."], "caution": "Some of these results are doubtful; see the notes after them.", "structure": {"cell": {"a": 8.706, "b": 8.704, "c": 7.113, "beta": 126.12}, "sites": [["Ag", "4a", 0, 0.135, 0], ["Ga", "4a", 0.0229, 0.3848, 0.4991], ["Te", "4a", 0.152, 0.1351, 0.7505], ["Se", "4a", 0.1268, 0.3899, 0.2485]], "relaxed_in": "r²SCAN+rVV10", "starting_structure": "a calculated one from the Open Quantum Materials Database"}, "values": {"host_band_gap_eV": 1.29, "stable_charges": [0, -1], "transition_levels": [{"charges": "0/-1", "above_valence_band_eV": null, "below_conduction_band_eV": null}]}, "ground_state": {"method": "r²SCAN+rVV10", "program": "our DFT code", "energy_above_hull_meV_per_atom": 12, "magnetic_order": "none"}, "notes_on_the_results": {"notes": ["VASP then ran HSE06 on three of the defect's structures and on the perfect cell, with the atoms held. Those are the states that were stable in r²SCAN or might become so, and the hybrid hasn't tested any other charge. The valence-band top is the perfect cell's highest level, moved by r²SCAN's step from its k-point to the true top, and the gap of 1.3 eV is HSE06's by our DFT code. These values leave out spin–orbit coupling, which narrows the ground state's gap by 0.09 eV.", "A carrier is widely spread in the hybrid. In so small a cell its exchange with itself and the size correction then make its level too deep, so that isn't settled. In our tests such acceptors came out 0.15 to 0.35 eV deeper than measured.", "As the Fermi level rises through the gap, the defect's charge goes from 0 to −1. (0/−1) isn't settled, and came out 0.06 eV above the valence-band top and 1.23 eV below the conduction-band bottom. No positive state was found to be stable in the gap (though the crossing (+1/0) lies only 0.21 eV inside the valence band).", "Counting from the valence-band top, the study from r²SCAN+rVV10's energies, in the same gap, has (0/−1) shallow, about 0.033 eV from the valence-band top by a hydrogen-like model.", "At a charge of −1, it has 2 Se at 2.52 Å and 2 Te at 2.73 Å, where Ga had 2 Se at 2.43 Å and 2 Te at 2.61 Å. At a charge of 0, with one unpaired electron and 31% of the atoms' spin on two Te, it has 2 Se at 2.52 Å and 2 Te at 2.76 Å, where Ga had 2 Se at 2.43 Å and 2 Te at 2.61 Å.", "At a charge of 0 a carrier has a wide orbital, which in so small a cell gains up to 0.10 eV too much by exchange with itself, so it may be bound that much less."]}, "run_times": {"this_property": ["Our DFT code, r²SCAN single point, 2 runs (8 atoms): 15 s (48 k-points) and 31 s (180 k-points) on 4 vCPUs (AMD EPYC).", "Our DFT code, r²SCAN single point with band energies (8 atoms, 5×5×5 k-mesh, bands at 171 k-points): 18 s on 16 vCPUs (AMD EPYC).", "Our DFT code, r²SCAN single point with band energies, 2 runs (8 atoms): 15 s (80 k-points, bands at 4 k-points) and 20 s (5×5×5 k-mesh, bands at 5 k-points) on 4 vCPUs (AMD EPYC).", "Our DFT code, HSE06 single point with band energies (8 atoms, 75 k-points, bands at 1 k-point): 1.8 min on 16 vCPUs (AMD EPYC).", "Our DFT code, HSE06 single point (8 atoms, 75 k-points): 94 s on 16 vCPUs (AMD EPYC).", "Our DFT code, r²SCAN DFPT Γ-point phonons, permittivity and Born charges with their ground state (8 atoms, 5×5×5 k-mesh, 294-point k-mesh for the density and further k-points of its own for the field's response): 3.2 min on 16 vCPUs (AMD EPYC).", "pydefect, finite-size charge corrections, 11 runs: 2 s each on 4 vCPUs (AMD EPYC), summing to 22 s.", "Its runs, timed or not, include those on the perfect crystal, and the semilocal search for the defect's structures."]}}